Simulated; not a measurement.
{"formula": "Ge2SbSe3", "space_group": "P2_1/m", "property": "Mössbauer parameters", "of": {"nucleus": "121Sb"}, "method": {"name": "r²SCAN+rVV10", "program": "dft", "known_error": "In our tests its isomer shifts missed 16 measured ones by 0.5 mm/s on average, and its quadrupole couplings missed 83 measured ones of various elements, three of them Sb's, by 10% in the median."}, "notes": ["The parameters are for atoms at rest. Velocities are for the γ ray of 37.13 keV. The coupling is eQVzz, for the ground level's tabulated quadrupole moment Q of −543 mb (Stone, IAEA, INDC(NDS)-0833, 2021).", "The isomer shift is against InSb, from the density at the nucleus by a straight line that is fitted to the measured shifts of 16 sites. In our tests that line put InSb itself at +0.47 mm/s, and not at zero. How well it ranks similar crystals hasn't been tested.", "Spin–orbit coupling is left out, which can move the gradients at and beside Sb. In our tests it moved some heavy elements' by next to nothing, and Bi's in Bi₂Se₃ by over half."], "values": {"sites": {"Sb": {"isomer_shift_mm_per_s": -3.74, "quadrupole_coupling_mm_per_s": 15.29, "Vzz_1e21_V_per_m2": -34.9, "asymmetry": 0.26, "Vzz_axis": "towards a neighbouring Ge"}}}, "structure": {"cell": {"a": 7.887, "b": 3.71, "c": 10.625, "beta": 90.06}, "sites": [["Ge", "2e", 0.0001, 0.25, 0.1406], ["Ge", "2e", 0.6417, 0.25, 0.4587], ["Sb", "2e", 0.7456, 0.25, 0.7156], ["Se", "2e", 0.1672, 0.25, 0.5924], ["Se", "2e", 0.1873, 0.25, 0.9474], ["Se", "2e", 0.4771, 0.25, 0.2287]], "relaxed_in": "r²SCAN+rVV10", "starting_structure": "a calculated one from the Alexandria database"}, "ground_state": {"method": "r²SCAN+rVV10", "program": "dft", "energy_above_hull_meV_per_atom": 93, "magnetic_order": "none"}, "notes_on_the_results": {"notes": ["By Löwdin's projections, Sb's valence shell holds 1.77 s and 2.79 p electrons, of which the p orbital along the axis of Vzz holds 1.16 electrons, and the two across it 0.81 each on average. These counts move charge from anions to cations, so they compare only between sites with like neighbours, and to about 0.03 electron. In our tests such counts followed large changes of a gradient, but not always those of about 10%. In a few test crystals an s electron was worth about −19 mm/s of shift, and a p electron +1."]}, "run_times": {"this_property": ["r²SCAN+rVV10 single point with electric field gradients, 2 runs (12 atoms): 14 s (280 k-points) and 25 s (576 k-points) on 16 vCPUs (AMD EPYC).", "r²SCAN+rVV10 single point (12 atoms, 280 k-points): 22 s on 16 vCPUs (AMD EPYC).", "Together these used 16 vCPU-minutes."]}}